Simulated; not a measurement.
{"formula": "Na2DyTmSe4", "space_group": "P2/m", "property": "relaxed structure and formation energy", "method": {"name": "r²SCAN+rVV10", "program": "our DFT code"}, "notes": ["A learned potential took the relaxation's first steps, and DFT finished it. No distortion of lower symmetry was looked for, except any that an order of spins or orbitals brings, so the crystal may be unstable against one.", "The hull is built from a list of measured and predicted phases of these elements, in the same method. Most of those were relaxed by a learned potential and then loosely by DFT, which in a few left the potential's cell as it was.", "A label such as Na1 counts that element's sites, in the structure's order.", "The formation energy is relative to bcc Na, hcp Dy (taken without spin, though weak 5d moments would lower that metal by about 20 meV per atom in r²SCAN with 4f frozen), hcp Tm (taken without spin, though weak 5d moments would lower that metal by about 25 meV per atom in r²SCAN with 4f frozen) and trigonal Se.", "Our list of phases has no other structure of this formula, so none was compared.", "Dy and Tm are calculated as trivalent, with their 4f electrons held in the core, so those moments and levels are left out. Their PAW files are pslibrary's, regenerated with an added f projector that was set by agreement with VASP.", "Holding 4f in the core leaves false steps in formation energy from one lanthanide to the next. The energy above the hull mostly cancels these steps. A frozen 4f shell overstates the lanthanides' contraction. In our r²SCAN tests against measured cells, insulators' volumes were typically 2% too large with Pr or Nd and 1 to 2% too small with Dy to Tm, against 0.5% too large with Y, La or Lu. Tm's empty 4f level may really lie below the conduction band, and narrow the gap.", "The gap in r²SCAN+rVV10 is usually too narrow, unless a real 4f level lies inside it."], "structure": {"cell": {"a": 7.061, "b": 4.076, "c": 7.252, "beta": 108.94}, "sites": [["Na", "1a", 0, 0, 0], ["Na", "1e", 0.5, 0.5, 0], ["Dy", "1f", 0, 0.5, 0.5], ["Tm", "1g", 0.5, 0, 0.5], ["Se", "2m", 0.2468, 0, 0.7319], ["Se", "2n", 0.2594, 0.5, 0.2696]], "relaxed_in": "r²SCAN+rVV10", "before_relaxation": {"source": "a calculated one from the Alexandria database", "space_group": "P2/m", "cell": {"a": 7.137, "b": 4.121, "c": 7.396, "beta": 108.75}, "sites": [["Na", "1a", 0, 0, 0], ["Na", "1e", 0.5, 0.5, 0], ["Dy", "1f", 0, 0.5, 0.5], ["Tm", "1g", 0.5, 0, 0.5], ["Se", "2m", 0.2456, 0, 0.7287], ["Se", "2n", 0.2603, 0.5, 0.2727]]}}, "values": {"formation_energy_eV_per_atom": -1.992, "energy_above_hull_meV_per_atom": 1, "band_gap_eV": 2.2, "gap_is_direct": true, "least_direct_gap_eV": 2.2, "density_g_per_cm3": 5.83, "volume_Å3_per_atom": 24.68, "magnetic_order_without_4f_moments": "none", "dimensions_of_bonding": 3, "is_polar": false, "nearest_neighbours_Å": {"Tm–Se": 2.82, "Dy–Se": 2.85, "Na–Se": 2.98}, "neighbours": {"Na1": "6 Se at 3.00 Å [NaSe₆ octahedron, angles 86 to 94°]", "Na2": "6 Se at 2.98 Å [NaSe₆ octahedron, angles 85 to 95°]", "Dy": "6 Se at 2.85 Å [DySe₆ octahedron]", "Tm": "6 Se (2 at 2.82 and 4 at 2.83 Å) [TmSe₆ octahedron]", "Se1": "1 Tm at 2.82 Å, 2 Dy at 2.85 Å and 3 Na (2 at 2.98 and 1 at 3.00 Å)", "Se2": "2 Tm at 2.83 Å, 1 Dy at 2.85 Å and 3 Na (1 at 2.98 and 2 at 3.00 Å)"}, "lowest_mixture_of_other_formulas": [{"formula": "NaDySe2", "space_group": "R-3m", "share_of_atoms": 0.5, "formation_energy_eV_per_atom": -1.995, "structure_is_from": "the Materials Project"}, {"formula": "NaTmSe2", "space_group": "R-3m", "share_of_atoms": 0.5, "formation_energy_eV_per_atom": -1.99, "structure_is_by_analogy": true}], "energy_above_that_mixture_meV_per_atom": 1}, "notes_on_the_results": {"notes": ["Through its 6 Se, Na1 shares edges with 6 Na, 4 Dy and 2 Tm, and corners with 6 Tm. Through its 6 Se, Na2 shares edges with 6 Na, 2 Dy and 4 Tm, and corners with 6 Dy. Through its 6 Se, Dy shares edges with 6 Na, 2 Dy and 4 Tm, and corners with 6 Na. Through its 6 Se, Tm shares edges with 6 Na, 4 Dy and 2 Tm, and corners with 6 Na.", "No moments survive from a start with parallel spins.", "The band gap is direct, at Γ. The conduction bands are as low at the zone-boundary point k = (0.5, 0.5, −0.5), to within 0.01 eV. Here k is in the reciprocal axes of the conventional cell."], "on_the_method": {"known_error": "On compounds with a large volume per atom in our tests, it missed measured formation enthalpies by 0.06 eV per atom and volumes by 1.7% on average. Its competing phases and elements may have used any of our builds. Put on one zero, their energies agreed within 0.13 meV per atom in nine of ten, but about one magnetic run in fifty ended in another state."}}, "run_times": {"relaxation_and_ground_state": ["The learned potential PET-OMat, first guess at the structure, which DFT may not use (8 atoms): 8 s on 4 vCPUs (AMD EPYC).", "Our DFT code, r²SCAN+rVV10 single point, 2 runs (8 atoms): 20 s (54 k-points, spin-polarised) and 38 s (200 k-points) on 4 vCPUs (Intel Xeon).", "Our DFT code, r²SCAN+rVV10 relaxation (8 atoms, 54 k-points, 6 steps): 23 s on 4 vCPUs (Intel Xeon).", "Our DFT code, r²SCAN+rVV10 single point with band energies (8 atoms, 54 k-points, bands at 114 k-points): 12 s on 16 vCPUs (Intel Xeon).", "Our DFT code, r²SCAN+rVV10 single point with band energies (8 atoms, 54 k-points, bands at 10 k-points): 13 s on 4 vCPUs (Intel Xeon).", "Together these used 10 vCPU-minutes."]}}